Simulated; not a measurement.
{"formula": "MgCo2F6", "space_group": "R3", "property": "Bader charges", "method": {"name": "r²SCAN+U (U = 2.3 eV on Co), with Bader's analysis of the density", "program": "our DFT code", "known_error": "In our tests on over 100 crystals, our DFT code's and VASP's mean charges of an element differed by 0.01 e in the median, and by about 0.3 e at most, in perchlorates, where our DFT code's match a calculation with all the electrons."}, "notes": ["A Bader charge is not an oxidation state: in a salt it's usually smaller, and in an alloy it also counts how the atoms share the space.", "Our own script averages the atoms' charges, and gives any maximum of the density on a bond between two like atoms of a non-metal or metalloid to those atoms.", "The remaining notes are on the crystal's structure and ground state.", "In our tests on five chlorides and bromides, the gap in r²SCAN with a U was up to 1.5 eV too narrow. We have tested no fluoride, whose gap may be several eV too narrow.", "r²SCAN+U can choose the wrong magnetic order, or give one to a crystal that really has none."], "values": {"mean_charges_e": {"Mg": 1.8, "Co": 1.55, "F": -0.81}, "mean_basin_volumes_Å3": {"Mg": 4.5, "Co": 9.5, "F": 14.3}}, "structure": {"cell": {"a": 5.224, "c": 13.947}, "sites": [["Mg", "3a", 0, 0, 0], ["Co", "3a", 0, 0, 0.3029], ["Co", "3a", 0, 0, 0.5052], ["F", "9b", 0.0275, 0.3444, 0.5808], ["F", "9b", 0.0648, 0.7131, 0.0706]], "relaxed_in": "r²SCAN+U (U = 2.3 eV on Co)", "starting_structure": "a calculated one from the Alexandria database"}, "ground_state": {"method": "r²SCAN+U", "program": "our DFT code", "energy_above_hull_meV_per_atom": 90, "magnetic_order": "antiferromagnetic"}, "run_times": {"this_property": ["Our DFT code, r²SCAN+U single point with Bader charges (18 atoms, 196 k-points, spin-polarised): 29 s on 16 vCPUs (AMD EPYC)."]}}